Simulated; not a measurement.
{"property": "adsorption energy", "adsorbate": "SiMe2Cl2", "adsorbate_name": "dichlorodimethylsilane", "adsorbate_formula": "C2H6Cl2Si", "surface": "bare CoSi₂(111), ending in a Si–Co–Si trilayer", "series": ["Adsorption of the methylchlorosilanes on bare CoSi₂(111), ending in a Si–Co–Si trilayer, changing the number of Cl", "Adsorption of SiMe2Cl2 on bare silicides and aluminides, changing the compound"], "definition": "The energy of the slab with one adsorbate, less those of the relaxed clean slab and the free adsorbate, so that a negative one means binding. It has no zero-point, thermal or spin–orbit term.", "method": "Plane-wave PAW DFT, with a dipole correction and Gaussian smearing of 0.2 eV, extrapolated to none. r²SCAN+rVV10 relaxed the slabs at a cutoff of 570 eV with a shifted 3×3 mesh. rev-vdW-DF2 and vdW-DF2 each relaxed the lowest structure and its references again, with no search of its own (so a looser form may be lower in it) and with the slab scaled to its own lattice, at 510 eV (570 for vdW-DF2). The free adsorbate is in a box, at Γ with 0.01 eV of smearing, relaxed from a conformer that the learned potential OrbMol chose. The DFT code's cutoffs are the middle of a smooth edge, and its single points have its search for lower electronic states. The slab's runs have no spin.", "slab": "The slab was cut from the bulk crystal, with 3 Si–Co–Si trilayers. The lowest is held at the bulk's places. Its cell has 54 Si and 27 Co, and one adsorbate on one side, which is 0.91 per nm².", "search": "The learned potential PET-MAD with D3 and another learned potential proposed poses from 240 starts and 48 further moves. DFT took a few steps in 13 trials, and went on to relax 6. The search was for the whole molecule, and didn't look for its reactions, whose products may lie much lower. Starts were put in contact, so a barrier may lie between the gas and a structure here.", "known_errors": "This sort of face wasn't checked against measurements. On others r²SCAN+rVV10 mostly bound small adsorbates too strongly, with mean errors of 23% for atoms, radicals and CO on bare metals, 31% for other molecules there and 41% on bare conducting compounds. Against the RPA on its own structures, on Cu, Ru, Mo and TiN, r²SCAN+rVV10 bound molecules more strongly by 0.42 eV on average (44%, in 38 cases), and atoms and radicals by 0.45 eV (12%, in 17). rev-vdW-DF2 did so by 21% and 13%. In 70 random cases, two searches that were at least as thorough as this one differed by over 0.05 eV in five (by up to 1.2 eV, or about 50%), and in a sixth only one of them found a minimum with the molecule whole. So a lower structure is missed in a few per cent or more. In 25 cases, 1.3 to 2 times the area moved the energy by 0.02 eV on average (1%), and 0.19 at most. On ten metallic faces two more held layers moved CO's and O's energies by 0.06 eV on average (2%), and by 0.13 at most.", "adsorption_energy_eV": {"r²SCAN+rVV10": -0.42, "rev-vdW-DF2": -0.4, "vdW-DF2": -0.39}, "agreement": "The 3 functionals agree on the sign. They span 0.03 eV, or 7% of r²SCAN+rVV10's value.", "lower_product_from_another_start": {"about": "So in r²SCAN+rVV10 the whole adsorbate is at best metastable. The barrier to this wasn't calculated and may be high, and other products may lie lower.", "binding": "It is split into C2H6ClSi (bonded to the surface's Co) and Cl (bonded to the surface's Co and Si). Within the adsorbate 1 Si–Cl bond opened.", "energy_from_the_same_zero_eV": {"r²SCAN+rVV10": -1.22, "rev-vdW-DF2": -1.0, "vdW-DF2": -0.4}}, "in_r²SCAN+rVV10": {"geometry": {"about": "A bond here is a distance within 0.4 Å of the sum of two covalent radii, or 0.3 Å with H.", "binding": "No atom of it is within bonding distance of the surface, and it has no ordinary hydrogen bond.", "pair_that_comes_nearest_to_a_bond_ang": {"adsorbate Cl to surface Si": 3.79}, "height_of_its_lowest_Cl_over_the_outermost_Si_ang": 3.24, "largest_move_in_the_slab_but_for_H_ang": {"Co": 0.03}, "shortest_distance_to_its_periodic_images_ang": 7.24}, "parts_of_the_energy_eV": {"straining_the_slab": 0.0, "straining_the_adsorbate": 0.0, "joining_the_two_in_those_shapes": -0.42}, "rVV10's_term_within_the_whole_eV": -0.32, "bader_charges_e": {"net_on_the_adsorbate's_atoms": -0.03}, "dipole_of_the_free_adsorbate_debye": 2.35, "work_function_clean_and_covered_eV": [5.33, 4.72], "structure": {"about": "In Å, from the slab's nearest atom, with z along the outward normal.", "cell_ang": [[11.259, 0.0, 0.0], [-5.629, 9.75, 0.0], [0.0, 0.0, 29.0]], "adsorbate": ["Si 1.88 0.99 4.04", "C 1.89 1.23 5.87", "H 1.00 0.78 6.31", "H 2.78 0.77 6.31", "H 1.89 2.30 6.12", "C 1.88 -0.78 3.50", "H 2.77 -1.29 3.88", "H 1.88 -0.85 2.41", "H 0.99 -1.29 3.88", "Cl 3.55 1.93 3.26", "Cl 0.22 1.94 3.27"], "nearest_atoms_of_the_slab": ["Si 0.00 0.00 0.00", "Si 3.76 0.00 0.00", "Si 1.88 -3.26 0.03", "Co 1.88 1.07 -0.67", "Co 0.01 -2.17 -0.63", "Co 3.76 -2.17 -0.63", "Si 1.88 -1.10 -1.43", "Si 1.88 3.24 0.00", "Si 5.63 3.25 0.02", "Si -1.87 3.25 0.02"]}}, "as_the_other_functionals_relaxed_it": {"rev-vdW-DF2": {"lattice_longer_by_percent": 0.8, "distance_from_its_Cl_to_Si_ang": 3.79}, "vdW-DF2": {"lattice_longer_by_percent": 3.1, "distance_from_its_Cl_to_Si_ang": 3.99}}, "orbital_levels_from_the_vacuum_eV": {"about": "An empty level within 1.2 eV of the vacuum is left out.", "r²SCAN+rVV10": {"free_adsorbate": {"highest_filled": -7.6}}}, "runs_below": "They are those on the slab with its adsorbate, and any that ran out of memory. The references' had like inputs, and are left out with their warnings. The first steps were stopped after six on purpose, which the DFT code can call a failure.", "run_times": ["relaxations with a learned potential, and not DFT (92 atoms): 34 s on one shared H100.", "search for poses with the learned potential PET-MAD-S 1.6.0 and D3 (92 atoms): 1,334 s on 16 vCPUs (AMD EPYC).", "r²SCAN+rVV10 first steps from several poses in the DFT code, 4 runs (92 atoms): 718 to 2,278 s each on 8 vCPUs (AMD EPYC, Intel Xeon).", "r²SCAN+rVV10 relaxation, 3 runs (92 atoms): 187 to 533 s each on 8 vCPUs (AMD EPYC, Intel Xeon).", "r²SCAN+rVV10 single point, 5 runs (92 atoms): 331 to 581 s each on 8 vCPUs (AMD EPYC, Intel Xeon).", "rev-vdW-DF2 relaxation, 2 runs (92 atoms): 300 to 304 s each on 8 vCPUs (AMD EPYC).", "rev-vdW-DF2 single point, 2 runs (92 atoms): 175 to 238 s each on 8 vCPUs (Intel Xeon).", "vdW-DF2 relaxation, 2 runs (92 atoms): 732 to 1,516 s each on 8 vCPUs (AMD EPYC, Intel Xeon).", "vdW-DF2 single point, 2 runs (92 atoms): 191 to 473 s each on 8 vCPUs (Intel Xeon)."]}